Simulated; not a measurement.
{"formula": "GaAlS2", "space_group": "C2/c", "property": "band gap", "method": {"name": "HSE06, without phonons or spin–orbit coupling, but for the values that name the coupling", "program": "dft", "known_error": "In our tests on 150 semiconductors to which it gave 1 to 4 eV, HSE06 missed the measured gap by 0.3 eV on average, and was up to about 1 eV too narrow in ionic ones."}, "notes": ["HSE06's band edges were sought on its k-mesh, at points where the ground state's bands lie at or near their edges, and where its own levels pointed to a narrower gap. So a place that symmetry doesn't fix is usually taken from those bands, and is only rough.", "Coordinates of k are in the reciprocal axes of the conventional cell."], "values": {"band_gap_eV": 2.28, "gap_type": "indirect", "valence_top_at": "Γ", "conduction_bottom_at": "near k = (0.28, 0, −0.44)", "least_direct_gap_eV": 2.35, "least_direct_gap_at": "near k = (0, 0.22, 0)", "band_gap_with_spin_orbit_eV": 2.27}, "structure": {"cell": {"a": 10.19, "b": 10.143, "c": 14.58, "beta": 98.09}, "sites": [["Ga", "8f", 0.0732, 0.2166, 0.384], ["Ga", "8f", 0.2341, 0.111, 0.8806], ["Al", "8f", 0.1026, 0.1981, 0.6603], ["Al", "8f", 0.1423, 0.4471, 0.8409], ["S", "4e", 0, 0.4249, 0.25], ["S", "4e", 0, 0.9387, 0.25], ["S", "8f", 0.0519, 0.3083, 0.9354], ["S", "8f", 0.2275, 0.0894, 0.5691], ["S", "8f", 0.2457, 0.1838, 0.2458]], "relaxed_in": "r²SCAN+rVV10", "starting_structure": "a calculated one from the Alexandria database"}, "ground_state": {"method": "r²SCAN+rVV10", "program": "dft", "energy_above_hull_meV_per_atom": 167, "band_gap_eV": 1.89, "magnetic_order": "none"}, "notes_on_the_results": {"notes": ["At their nearest, the two edges' k-points lie 0.24 Å⁻¹ apart.", "The gap with spin–orbit coupling is HSE06's, less the 0.01 eV that the coupling takes from the gap in r²SCAN on this structure."]}, "run_times": {"this_property": ["HSE06 single point with band energies (32 atoms, 16 k-points, bands at 4 k-points): 31 s on 32 vCPUs (AMD EPYC).", "r²SCAN single point (32 atoms, 16 k-points): 19 s on 4 vCPUs (AMD EPYC).", "r²SCAN single point (32 atoms, 64 k-points): 17 s on 16 vCPUs (AMD EPYC).", "r²SCAN single point with band energies, 3 runs (32 atoms, 16 k-points): from 8 s (bands at 9 k-points) to 14 s (bands at 52 k-points) on 16 vCPUs (AMD EPYC), summing to 32 s.", "r²SCAN+SOC single point with band energies (32 atoms, 16 k-points, with a search for the band edges over many further k-points): 38 s on 16 vCPUs (AMD EPYC).", "Together these used 41 vCPU-minutes.", "Of these, the runs added for a study of the band edges with spin–orbit coupling (methods run: r²SCAN, r²SCAN+SOC) used 24 vCPU-minutes.", "A calculation may also rest on runs that weren't added for it."]}}